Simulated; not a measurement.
{"formula": "Rb2LiPuF6", "space_group": "Fm-3m", "property": "effective masses", "method": {"name": "r²SCAN without spin–orbit coupling or phonons, as the bare bands' conductivity masses, averaged over each edge's carriers at 300 K", "program": "The DFT code and BoltzTraP2 26.3.1"}, "notes": ["The distance to the next band is the least at one k-point, among the states within 0.1 eV of the edge.", "The masses are averaged over magnetic domains.", "A density-of-states mass is that of one band with both spins which would hold as many carriers.", "The moments are held in their order, which a real crystal may have lost at 300 K. Another order, even of nearly the same energy, can halve or double a heavy mass.", "Values are capped at 50 mₑ. A heavier mass is only rough, and the interpolation's noise can make it far too light.", "In reality an actinide's 5f bands are much changed by spin–orbit coupling and by correlation, which are left out, so the figures for any edge that is made of them are only a rough guide.", "The remaining notes are on the crystal's structure and ground state.", "A partly filled 5f shell has several states in r²SCAN, and a calculation can end in one that is up to 0.1 eV per atom above the lowest, with another gap and another ranking of the magnetic orders.", "r²SCAN puts the filled 5f levels of plutonium too high and the empty ones too low, so the real gap may be much wider than r²SCAN's, as it was by 1.5 to 2 eV in our tests of three dioxides.", "With spin–orbit coupling a gap in r²SCAN is usually too narrow, so it needn't be nearer the real one than the gap without.", "r²SCAN can choose the wrong magnetic order, or give one to a crystal that really has none."], "caution": "Some of these results are doubtful; see the notes after them.", "values": {"electron_mass_mₑ": "over 50", "electron_density_of_states_mass_mₑ": 26, "effective_density_of_conduction_states_at_300_K_per_cm3": 3.3e+21, "conduction_bottom_at": "X", "distance_to_the_next_conduction_band_of_its_spin_eV": 0.0, "distance_to_the_conduction_bottom_of_the_other_spin_eV": 1.25, "hole_mass_mₑ": "over 50", "hole_density_of_states_mass_mₑ": 35, "effective_density_of_valence_states_at_300_K_per_cm3": 5.2e+21, "valence_top_at": "X", "distance_to_the_next_valence_band_of_its_spin_eV": 0.18, "distance_to_the_valence_top_of_the_other_spin_eV": "over 3"}, "structure": {"cell": {"a": 8.694}, "sites": [["Rb", "8c", 0.25, 0.25, 0.25], ["Li", "4a", 0, 0, 0], ["Pu", "4b", 0.5, 0.5, 0.5], ["F", "24e", 0.2386, 0, 0]], "relaxed_in": "r²SCAN", "starting_structure": "a calculated one from the Alexandria database"}, "ground_state": {"method": "r²SCAN", "program": "dft", "energy_above_hull_meV_per_atom": 66, "magnetic_order": "ferromagnetic", "kind_of_order_is_decided_in_this_method": false}, "notes_on_the_results": {"notes": ["Electrons, whose edge lies at X: 110 mₑ in all directions. Their density-of-states mass, that of one band with both spins which would hold as many carriers as all their valleys do, is 25.9 mₑ. At the edge's own wavevector, the next band of its spin lies 0.05 eV higher. Among the states within 0.1 eV of the edge, that vertical distance falls to zero. The other spin's edge lies about 1.25 eV higher.", "The valence band comes within 0.02 eV of its top at X too.", "Holes, whose edge lies at X: 1900 mₑ in all directions. Their band comes within 0.02 eV of that edge at X, where the gap counts as direct. Their density-of-states mass, that of one band with both spins which would hold as many carriers as all their valleys do, is 35.1 mₑ. At the edge's own wavevector, the next band of its spin lies 0.19 eV lower. Among the states within 0.1 eV of the edge, that vertical distance falls to about 0.18 eV. The other spin's edge lies about 4.87 eV lower.", "HSE06 puts the valence top at Γ, so the holes' masses may differ from these.", "The gap of these bands, 1.45 eV, is well under HSE06's, 4.05, so their edges may be other states than the real ones, or have other shapes.", "The remaining notes are on the crystal's structure and ground state.", "The ground state's moments on plutonium are the spins alone, without the orbital moments that spin–orbit coupling brings. The real moments on plutonium, and their order, may be quite different, or they may vanish.", "The magnetic order is undecided, since the lowest states are too close to rank with confidence.", "A distortion to a lower symmetry strains the crystal by up to 0.4% and shifts atoms by up to 0.02 Å, which is averaged out in the structure that is given."], "on_the_method": {"known_error": "We have no test on magnets or on bands as narrow as its electrons' and holes', whose masses depend strongly on the functional, and whose real carriers often hop as small polarons."}}, "run_times": {"this_property": ["r²SCAN single point with band energies, 3 runs (10 atoms, 6×6×6 k-mesh, spin-polarised): from 37 s (bands at 1 k-point) to 50 s (bands at 40 k-points) on 4 vCPUs (Intel Xeon), summing to 2.1 min.", "r²SCAN single point with band energies, 2 runs (10 atoms, 6×6×6 k-mesh, bands at 320 k-points, spin-polarised): 33 to 47 s each on 16 vCPUs (Intel Xeon).", "BoltzTraP2, band interpolation and Boltzmann transport (10 atoms, 6 bands, 40 irreducible k-points): 6 s on 4 vCPUs (Intel Xeon).", "Together these used 30 vCPU-minutes."]}}